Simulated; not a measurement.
{"material": "amorphous In₇₃Si₁₄W₁₃ oxide", "nominal_atomic_percent": {"In": 26.4, "O": 63.83, "Si": 5.06, "W": 4.7}, "how_its_cells_were_made": "The learned potential PET-MAD-S 1.6 cooled 6 melts of about 99 atoms (starting temperature 2800 to 3500 K) at 62 to 76 K/ps, with its pressure corrected to DFT's, to 45% of their starting temperature, and then to 300 K in a few ps. VASP, in r²SCAN+rVV10 without spin, then relaxed each glass's atoms and volume at 0 K. Springs kept the hot anions from pairing. So fast a quench leaves more disorder than a real glass has, and the composition may really crystallise or unmix.", "cell": "Number 3 of 6. One cell's values scatter about the glass's.", "atoms_in_the_cell": {"In": 26, "O": 64, "Si": 5, "W": 5}, "structure": {"method": "A learned potential's quench, last relaxed in r²SCAN+rVV10 by our DFT code.", "cubic_cell_side_angstrom": 10.85, "positions_angstrom": {"In": [[3.03, 4.34, 3.16], [6.13, 8.02, 7.93], [7.66, 3.05, 4.29], [8.33, 6.33, 6.12], [5.57, 4.77, 5.99], [7.93, 10.74, 9.05], [4.4, 10.55, 9.27], [1.22, 4.8, 0.42], [3.16, 9.93, 6.54], [9.36, 2.86, 10.57], [3.17, 6.89, 5.19], [1.24, 2.01, 5.78], [4.38, 6.0, 0.04], [3.79, 1.06, 1.37], [6.09, 2.73, 9.64], [7.7, 5.7, 9.96], [10.61, 5.3, 8.01], [2.06, 10.15, 3.48], [2.07, 7.8, 8.47], [8.16, 10.22, 5.36], [5.79, 1.32, 6.33], [6.56, 8.76, 0.81], [0.18, 4.53, 4.67], [6.22, 6.61, 3.22], [0.81, 7.27, 2.69], [8.66, 2.7, 7.37]], "O": [[10.48, 3.59, 6.61], [10.28, 10.07, 6.17], [0.97, 9.49, 10.75], [10.45, 6.27, 5.79], [4.14, 8.66, 7.99], [2.24, 0.31, 5.23], [4.12, 10.67, 3.05], [10.84, 7.94, 7.73], [9.92, 1.74, 1.5], [2.31, 8.56, 2.02], [9.89, 9.77, 9.36], [0.69, 1.03, 7.49], [7.66, 1.58, 10.81], [0.7, 8.68, 4.25], [5.84, 4.11, 0.42], [1.17, 1.34, 10.18], [8.54, 4.67, 0.85], [7.72, 4.32, 6.04], [8.58, 10.07, 0.65], [8.07, 1.51, 5.69], [2.86, 7.61, 10.41], [1.78, 5.73, 8.18], [6.12, 8.71, 3.12], [2.1, 3.64, 4.88], [8.28, 6.58, 2.86], [0.07, 7.02, 10.31], [1.98, 9.98, 8.49], [6.26, 10.79, 1.53], [6.49, 4.53, 3.02], [10.82, 4.16, 9.81], [4.41, 2.92, 2.26], [6.86, 1.5, 8.11], [4.56, 1.51, 10.35], [3.8, 5.63, 6.79], [6.26, 9.55, 9.74], [5.84, 6.43, 9.32], [8.44, 0.09, 3.3], [3.99, 8.84, 4.77], [7.44, 9.58, 7.31], [4.51, 5.71, 4.15], [4.99, 3.77, 8.0], [8.3, 7.67, 10.7], [7.95, 3.75, 9.14], [10.64, 5.68, 1.9], [8.76, 6.21, 8.18], [1.67, 0.82, 2.12], [1.94, 8.11, 6.34], [5.72, 6.95, 1.22], [1.7, 5.98, 4.0], [9.56, 1.35, 8.93], [8.92, 8.2, 5.31], [2.82, 5.6, 1.46], [3.57, 10.03, 0.29], [6.03, 10.55, 4.96], [6.31, 6.81, 6.1], [0.07, 1.98, 3.97], [2.32, 3.03, 7.57], [4.23, 0.61, 7.42], [3.2, 4.46, 9.94], [1.26, 3.33, 1.96], [7.04, 2.29, 2.32], [5.58, 2.91, 5.08], [10.25, 8.49, 1.72], [9.28, 4.21, 3.48]], "Si": [[5.93, 3.48, 1.93], [9.07, 5.32, 2.25], [2.41, 8.93, 0.44], [0.47, 1.96, 2.4], [5.12, 9.71, 3.91]], "W": [[0.51, 0.24, 9.04], [7.92, 0.6, 1.65], [10.74, 8.37, 5.97], [3.22, 4.39, 8.12], [10.0, 8.44, 10.82]]}}, "density": {"method": "The volume that VASP's r²SCAN+rVV10 gave after the learned potential's quench.", "known_error": "It was 4% from the measured density (root mean square) in 45 oxide glasses and dense films.", "g_per_cm3": 6.59}, "thermal_conductivity": {"method": "Calculated by the harmonic theory of Allen and Feldman, in r²SCAN+rVV10 without spin, by our plane-wave PAW DFT code. That relaxed the cell's atoms again at its volume, to 0.003 eV/Å, and found its force constants by perturbation theory, at 500 eV and Γ. They were interpolated to 4×4×4 wavevectors, with the long-ranged forces of the Born charges. A mode's diffusivity sums its couplings to the others by the heat flux, and we gave that sum's delta function a Gaussian's standard deviation of 1.1 meV, which is four spacings of the lower half of the modes. The modes have Bose–Einstein statistics, and the structure is frozen at every temperature. Anharmonicity, the long free paths of sound waves, any electrons' heat and a film's interfaces are left out.", "known_error": "It usually reads low, and it failed its check on films. For about 55 bulk oxide glasses at room temperature, it gave a median 0.8 of the measured value, and 0.65 to 1.1 for eight in ten. About a quarter of those were measured as diffusivities, which we multiplied by our own heat capacities. For 19 oxide and nitride films the median was 0.8 too, but that range was 0.5 to 1.6, and it predicted the changes between one laboratory's films no better than assuming none. In–Zn and In–Ga–Zn oxides read 0.45 to 0.75, and no oxide of Hf or Zr could be checked. Other temperatures are nearly unchecked, and the cold values can be much lower still, as Si₃N₄'s was at 100 K.", "at_300_k_w_per_m_k": 0.7, "along_x_y_and_z_at_300_k_w_per_m_k": [0.69, 0.694, 0.716], "by_temperature_w_per_m_k": {"100 K": 0.408, "150 K": 0.528, "200 K": 0.607, "250 K": 0.662, "300 K": 0.7, "400 K": 0.748, "500 K": 0.775, "600 K": 0.792}}, "dielectric_response": {"method": "Perturbation theory in r²SCAN+rVV10 by our DFT code, on a shifted 2×2×2 mesh, with the ions' part from the harmonic modes at Γ. One soft mode can dominate that part in a cell.", "known_error": "These weren't themselves checked against measurements. In 356 oxide cells both constants were a median 2% above those of a method in VASP, whose static constant erred by about 25% against measured oxides. That one was 1.6 to 1.8 times too high for five of nine films with much La or Zr, and only 0.4 to 0.6 of the four highest measured constants, those of Nb₂O₅, SrTa₂O₆, LaLuO₃ and a bismuth borate.", "electronic_dielectric_constant": 4.13, "static_dielectric_constant": 16.3, "mean_born_charges_e": {"In": 3.37, "O": -2.08, "Si": 3.43, "W": 5.69}}, "run_times": ["r²SCAN+rVV10 relaxation, perturbation theory with a field and Allen–Feldman sums in our DFT code (100 atoms): 571 s on 16 vCPUs (AMD EPYC)."]}